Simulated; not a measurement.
{"formula": "Mg2PdO4", "space_group": "Imma", "property": "elastic stiffness", "method": {"name": "r²SCAN, from the stresses under strains of about 1% with the atoms relaxed, at 0 K", "program": "dft", "known_error": "In our tests of r²SCAN on semiconductors and insulators without moments, the bulk modulus was typically 6% from the measured one (167 crystals), and the shear modulus 4%, mostly too high (57)."}, "notes": ["The constants are the independent ones, in Voigt's notation, with x along a and y in the plane of a and b.", "The first three moduli are a polycrystal's, as Hill's means of Reuss's and Voigt's bounds, and they give the sound speeds and the Debye temperature. The hydrostatic bulk modulus is a single crystal's, in the limit of zero pressure. The minimum conductivity is Cahill's estimate of what vibrations alone would carry in the same solid fully disordered, at high temperature, and isn't the crystal's.", "An elastically stable crystal can still have unstable vibrations."], "caution": "The crystal's structure or ground state is in some doubt; see the notes after the results.", "structure": {"cell": {"a": 5.928, "b": 6.043, "c": 8.519}, "sites": [["Mg", "4c", 0.25, 0.25, 0.25], ["Mg", "4e", 0, 0.25, 0.6425], ["Pd", "4a", 0, 0, 0], ["O", "8h", 0, 0.0194, 0.2355], ["O", "8i", 0.2265, 0.25, 0.0029]], "relaxed_in": "r²SCAN", "starting_structure": "a calculated one, made by putting other elements into a structure from the Materials Project or the Crystallography Open Database and relaxing it with the learned potential PET-OMat"}, "values": {"bulk_modulus_GPa": 153, "shear_modulus_GPa": 63.9, "young_modulus_GPa": 168, "poisson_ratio": 0.32, "elastically_stable": true, "elastic_constants_GPa": {"C11": 236, "C12": 79.5, "C13": 119, "C22": 300, "C23": 127, "C33": 200, "C44": 83.4, "C55": 75.4, "C66": 42.3}, "density_g_per_cm3": 4.77, "hydrostatic_bulk_modulus_GPa": 152, "bulk_modulus_bounds_GPa": [152, 154], "shear_modulus_bounds_GPa": [60.0, 67.7], "universal_anisotropy_index": 0.65, "bulk_over_shear_modulus": 2.4, "young_moduli_along_x_y_z_GPa": [166, 220, 113], "linear_compressibilities_along_x_y_z_per_TPa": [2.41, 1.62, 2.54], "longitudinal_sound_speed_km_per_s": 7.07, "transverse_sound_speed_km_per_s": 3.66, "mean_sound_speed_km_per_s": 4.1, "debye_temperature_K": 550, "minimum_lattice_thermal_conductivity_W_per_m_K": 1.6}, "ground_state": {"method": "r²SCAN", "program": "dft", "energy_above_hull_meV_per_atom": 17, "magnetic_order": "none"}, "notes_on_the_results": {"notes": ["The remaining notes are on the crystal's structure and ground state.", "The crystal lies 17 meV per atom above another structure of this formula, one built by analogy with a form of Ni₂PdO₄, in space group Cmmm.", "In our tests on compounds of Rh, Ir, Pd, Pt or Au with oxygen or a halogen, so narrow a gap in r²SCAN was typically 45 to 65% narrower than HSE06's, which may itself be too wide."]}, "run_times": {"this_property": ["r²SCAN relaxation in a fixed cell for the elastic constants, 5 runs (14 atoms, 5×5×5 k-mesh): from 11 s (1 step) to 47 s (4 steps) on 4 vCPUs, summing to 2.1 min.", "r²SCAN relaxation in a fixed cell for the elastic constants, 2 runs (14 atoms, 5×5×5 k-mesh): 10 s (5 steps) and 13 s (4 steps) on 16 vCPUs.", "Together these used 15 vCPU-minutes."]}}